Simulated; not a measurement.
{"formula": "CaLa2VO6", "space_group": "P2_1/c", "property": "band gap and magnetic moments under pressure", "method": {"name": "r²SCAN+U (U = 1 eV on V), from cells of slightly less and more volume with the shape and atoms relaxed, at 0 K", "program": "dft", "known_error": "In our tests of r²SCAN on nine mostly stiff crystals without moments, the gap's dE/d ln V was on average 1.0 eV from the measured one and its dE/dP 7 meV per GPa, though a soft crystal's error per GPa can be many times that, and those tests say nothing of a magnet's slopes."}, "notes": ["The remaining notes are on the crystal's structure and ground state.", "r²SCAN+U can choose the wrong magnetic order, or give one to a crystal that really has none.", "A U can give moments to a compound with one d electron that really has none, as it does the metal SrVO₃, and VO₂, whose ions really pair."], "caution": "Some of these results are doubtful; see the notes after them.", "structure": {"cell": {"a": 5.637, "b": 5.831, "c": 9.848, "beta": 124.14}, "sites": [["Ca", "2a", 0, 0, 0], ["La", "4e", 0.2615, 0.0524, 0.7503], ["V", "2d", 0.5, 0, 0.5], ["O", "4e", 0.165, 0.0407, 0.2699], ["O", "4e", 0.2751, 0.6778, 0.0469], ["O", "4e", 0.3808, 0.2186, 0.062]], "relaxed_in": "r²SCAN+U (U = 1 eV on V)", "starting_structure": "a calculated one from the Alexandria database"}, "values": {"gap_slope_with_pressure_meV_per_GPa": null, "gap_slope_with_log_volume_eV": null, "least_direct_gap_slope_with_log_volume_eV": 1.4, "log_moment_slope_with_log_volume": 0.52, "hydrostatic_bulk_modulus_GPa": 144}, "ground_state": {"method": "r²SCAN+U", "program": "dft", "energy_above_hull_meV_per_atom": 25, "band_gap_eV": 1.14, "magnetic_order": "ferromagnetic", "kind_of_order_is_decided_in_this_method": false}, "notes_on_the_results": {"notes": ["With 2% less and more volume (steps of 0.02 in ln V), and the shape and atoms relaxed, in the same magnetic order, the pressure changes by +3.01 and −2.77 GPa, which is a bulk modulus of 144 GPa. Each 1% of volume changes a by 0.23%, b by 0.39% and c by 0.32%, and the angles too.", "The r²SCAN+U gap changes by 0 meV when squeezed and by +14 meV when stretched. Those make no single slope. The squeezed side alone gives a dE/d ln V of −0.02 eV and the stretched side 0.69, and neither counts as a result.", "The least direct gap changes by −25 meV when squeezed and by +31 meV when stretched, so its dE/d ln V is 1.40 eV and its dE/dP is −9.7 meV per GPa.", "The integral of the spin density's size, which is 0.12 μB per atom, changes by −1.11% when squeezed and by +0.96% when stretched, so d ln m/d ln V is 0.52. The net moment doesn't change.", "The remaining notes are on the crystal's structure and ground state.", "The magnetic order is undecided, since the lowest states are too close to rank with confidence.", "The gap depends on the order: in r²SCAN+U and on the same k-points, another state, with opposed spins and no net moment, has a gap that is 0.20 eV wider."]}, "run_times": {"this_property": ["r²SCAN+U relaxation in a fixed cell, 9 runs (20 atoms, 150 k-points, spin-polarised): from 39 s (2 steps) to 84 s (5 steps) on 16 vCPUs (AMD EPYC), summing to 9.1 min.", "r²SCAN+U single point with band energies, 3 runs (20 atoms, 150 k-points, spin-polarised): from 29 s (bands at 60 k-points) to 41 s (bands at 57 k-points) on 16 vCPUs (AMD EPYC), summing to 1.9 min.", "Together these used 2.9 vCPU-hours."]}}